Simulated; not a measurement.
{"material": "amorphous SiO₂/largely crystalline HfO₂ with an oxide layer of 75% Ge and 25% Sc", "family": "dipole layers between amorphous silica and largely crystalline hafnia", "design": {"dopant": "Ge", "codopant": "Sc", "share": 25}, "added_cations_1e14_per_cm2": {"Ge": 5.44, "Sc": 1.81}, "method": "Learned potentials made this structure. NEP89 quenched the two films, and PET-MAD relaxed them, and then, with every mass set to 25 u, melted the middle of the stack at 5000 K, held it at 3200 K for 4.5 ps, cooled it to 1400 K in 9 ps and then to 100 K, and relaxed it. r²SCAN at 500 eV (PAW, Γ point, dipole correction) then relaxed it for up to 12 steps, towards 0.12 eV/Å. Atoms tagged 0 stayed where the potentials put them, and those tagged 2 moved as one body. The undoped stacks' and crystalline oxides' values were calculated beforehand in the DFT code, with the same PAW files. A threshold shift is the vacuum step of a blank, which is the same stack with a layer of HfO₂, less this stack's.", "check_against_measurements": "This method missed its check: for six elements, differences between mean shifts were 0.32 V off, where 0.25 was allowed and predicting no change gives 0.44. That supports a large change's direction, and not its size. The other quantities are unchecked. No measured shift was compared for Ge. Measured with Sc alone, in other stacks: −0.05 V for a whole film of its oxide, with fixed charge taken out (Adachi et al., ECS Transactions 11(4), 157, 2007).", "limits": "There is no silicon channel, gate metal or fixed charge, and the layer was put at the interface by hand. The potentials have no explicit long-range electrostatics. PET-MAD's energies favour large dipoles more than r²SCAN's do, so it probably exaggerates differences between layers. The slab's free faces can set its gap. The melt's height is fixed by an assumed volume for each oxide, which the added thickness mostly repeats.", "note": "This is one small glass. Its step scatters from glass to glass by 0.6 to 1.2 V, depending on the layer, so only the mean of many is a prediction. A state's shares are as the DFT code divides it among the atoms, and another division would give other shares.", "zero_of_the_shifts": "The blank only adds HfO₂ to HfO₂, which should shift nothing, yet its vacuum step lies 0.26 ± 0.05 V from that of the stack with no layer, for an unknown cause. So the zero of these shifts is unsure by about that much, and those from the blank were mostly more negative than the measured ones. This layer's mean shift is negative from the blank and positive from the stack with no layer, so the calculation doesn't show which way it moves a threshold.", "threshold_shift_of_all_cells_V": {"mean": -0.176, "standard_error": 0.079, "cells": 125, "mean_from_the_stack_with_no_layer": 0.093}, "r2SCAN": {"vacuum_step_hafnia_less_silica_eV": -1.633, "slab_gap_eV": 4.173, "highest_filled_state_shares": {"O": 0.95, "Si": 0.0, "Hf": 0.03, "Ge": 0.01, "Sc": 0.0}, "lowest_empty_state_shares": {"O": 0.39, "Si": 0.0, "Hf": 0.59, "Ge": 0.02, "Sc": 0.0}, "threshold_shift_V": -0.144, "largest_force_left_eV_per_angstrom": 0.057, "dopants": {"Ge": {"effective_coordination_number": 4.34, "oxygen_bond_angstrom": 1.787, "share_of_its_oxygens_on_Si": 0.35, "share_of_its_oxygens_on_Hf": 0.52}, "Sc": {"effective_coordination_number": 4.76, "oxygen_bond_angstrom": 2.106, "share_of_its_oxygens_on_Si": 0.33, "share_of_its_oxygens_on_Hf": 0.5}}, "Si_O_Si_bridges": 42, "oxygens_on_one_Si": 12, "O_O_bonds": 0}, "structure_from_the_learned_potentials": {"cell_angstrom": [10.5, 10.5, 29.0], "elements": "O O Si O Si Si Si O O O O Si O O O O O O O Si O Si O Si O Si Si O O Si O Si O O O O O Si O O Si O Si Si O O Si O O O O Si Si O O O Si O Si O O O O O O O O Si O Si Si O O O O O Hf O O Hf Hf Hf O O Hf O O O O O Hf O O Hf Hf Hf Hf O O O O O Hf O Hf O O O Hf O O O O O O O Hf Hf Hf Hf Hf O Hf Hf O O O O O O Hf O O Hf O O O Hf O O Hf O O O Ge O O O Ge O O O O Ge O O Ge O O Sc Ge O O O O Sc Ge", "tags": "10101110010010010110101010010010010000111011101000000100111001110110001011212111111121122221121212111121122121122222111111212111111121111221111111111111111111111111111", "positions_angstrom": [[3.525, 1.219, 9.8], [4.858, 1.587, 7.478], [4.737, 6.547, 9.31], [4.294, 5.002, 6.556], [0.43, 4.626, 11.91], [4.16, 0.244, 10.894], [0.212, 8.466, 14.482], [9.667, 4.363, 5.961], [8.791, 8.791, 8.104], [4.745, 1.055, 12.174], [9.619, 6.216, 7.624], [8.195, 3.984, 6.581], [3.767, 5.469, 9.964], [8.882, 0.385, 5.009], [7.023, 5.058, 6.225], [10.203, 4.306, 10.458], [2.601, 3.229, 5.745], [7.758, 0.694, 12.037], [8.249, 2.718, 10.547], [2.325, 1.642, 5.846], [2.495, 6.358, 17.647], [7.65, 1.052, 5.855], [9.94, 5.475, 12.895], [9.894, 7.629, 8.36], [3.128, 9.641, 11.504], [5.708, 5.776, 6.813], [1.197, 8.036, 6.085], [7.805, 6.622, 12.201], [0.794, 8.129, 7.682], [0.125, 5.529, 6.53], [5.269, 7.339, 10.587], [8.999, 10.402, 8.11], [2.305, 1.253, 7.449], [4.261, 5.797, 12.61], [0.942, 1.291, 5.103], [7.701, 0.554, 7.407], [5.988, 5.991, 8.401], [3.509, 1.893, 8.355], [10.248, 1.288, 11.824], [7.536, 8.336, 10.417], [3.33, 5.12, 11.484], [0.524, 9.231, 5.232], [6.067, 8.672, 10.99], [2.518, 9.941, 12.998], [7.844, 6.141, 14.669], [8.339, 3.732, 8.178], [8.857, 6.506, 13.469], [3.242, 3.494, 8.365], [4.696, 9.592, 6.921], [5.389, 7.23, 6.152], [7.774, 2.646, 5.802], [4.857, 0.524, 6.22], [4.173, 8.086, 6.829], [7.916, 5.443, 10.052], [3.883, 7.493, 8.323], [3.593, 0.827, 5.236], [8.714, 4.051, 9.76], [1.32, 8.958, 13.42], [8.297, 6.912, 10.617], [1.544, 5.079, 7.19], [6.196, 0.616, 5.322], [5.906, 8.623, 12.619], [1.76, 5.493, 11.603], [9.766, 7.276, 9.975], [0.556, 6.672, 5.464], [9.126, 0.411, 9.632], [0.938, 3.43, 12.852], [10.387, 0.167, 5.589], [2.803, 8.039, 5.968], [2.924, 4.26, 6.96], [8.865, 1.253, 10.998], [10.269, 0.291, 7.2], [2.69, 2.806, 21.251], [8.485, 1.042, 21.074], [6.163, 4.547, 22.167], [3.292, 8.033, 19.403], [1.889, 6.293, 23.144], [5.155, 6.34, 20.515], [1.656, 10.44, 17.309], [1.53, 6.276, 19.464], [4.365, 6.417, 18.512], [7.32, 1.684, 13.698], [2.657, 4.867, 15.421], [8.569, 8.174, 21.19], [9.574, 1.044, 22.922], [5.086, 2.765, 20.724], [4.584, 3.11, 16.814], [6.162, 1.046, 22.174], [8.36, 2.794, 23.268], [3.218, 8.045, 23.105], [7.051, 6.299, 21.549], [3.328, 4.848, 19.451], [1.99, 2.698, 17.786], [1.889, 9.79, 23.147], [4.123, 8.076, 21.328], [7.052, 2.796, 21.549], [1.347, 2.774, 19.587], [8.358, 6.289, 23.264], [8.351, 4.101, 17.327], [9.413, 1.483, 16.878], [9.847, 2.629, 19.169], [10.448, 5.834, 18.089], [9.576, 4.545, 22.909], [9.305, 2.107, 14.204], [6.495, 3.204, 17.559], [3.214, 1.042, 23.095], [0.137, 2.787, 22.205], [7.442, 9.64, 19.445], [7.052, 9.796, 21.552], [8.547, 4.451, 21.231], [0.536, 8.04, 19.612], [8.357, 9.79, 23.275], [0.136, 6.292, 22.208], [0.136, 9.79, 22.217], [6.161, 8.046, 22.176], [0.849, 4.54, 23.981], [4.148, 4.493, 21.273], [4.136, 1.025, 21.221], [5.32, 10.06, 18.322], [9.122, 4.574, 19.215], [1.06, 5.574, 16.315], [5.476, 5.272, 15.095], [9.574, 8.045, 22.917], [8.942, 8.173, 19.073], [3.216, 4.546, 23.093], [10.119, 9.66, 15.404], [6.684, 1.154, 18.059], [2.707, 9.712, 21.292], [5.515, 7.987, 17.745], [5.908, 5.333, 17.694], [6.764, 6.782, 16.456], [5.178, 9.77, 20.626], [0.848, 1.045, 23.991], [8.604, 1.008, 18.961], [10.344, 4.161, 15.638], [3.685, 9.683, 14.117], [6.402, 0.202, 14.579], [1.888, 2.792, 23.142], [0.847, 8.039, 23.989], [7.984, 6.307, 19.66], [1.673, 9.808, 19.295], [2.657, 6.382, 21.324], [0.59, 4.622, 20.127], [3.646, 0.545, 19.18], [4.529, 2.689, 12.742], [3.915, 2.693, 14.39], [5.754, 7.877, 14.997], [4.459, 0.068, 16.702], [9.077, 3.038, 15.917], [0.701, 7.215, 15.351], [7.312, 2.717, 15.644], [3.553, 3.505, 11.59], [9.445, 7.99, 13.602], [0.273, 0.458, 16.341], [9.864, 10.006, 18.562], [6.199, 3.168, 12.969], [0.518, 1.827, 13.371], [1.067, 0.898, 20.149], [7.343, 3.16, 19.471], [3.065, 1.491, 16.614], [5.387, 9.392, 14.186], [1.17, 1.493, 15.209], [2.036, 0.967, 12.939], [5.442, 9.965, 10.278], [8.267, 7.671, 17.266], [5.885, 6.401, 13.438], [4.194, 4.14, 15.402]]}, "structure_after_r2SCAN": {"cell_angstrom": [10.5, 10.5, 29.0], "elements": "O O Si O Si Si Si O O O O Si O O O O O O O Si O Si O Si O Si Si O O Si O Si O O O O O Si O O Si O Si Si O O Si O O O O Si Si O O O Si O Si O O O O O O O O Si O Si Si O O O O O Hf O O Hf Hf Hf O O Hf O O O O O Hf O O Hf Hf Hf Hf O O O O O Hf O Hf O O O Hf O O O O O O O Hf Hf Hf Hf Hf O Hf Hf O O O O O O Hf O O Hf O O O Hf O O Hf O O O Ge O O O Ge O O O O Ge O O Ge O O Sc Ge O O O O Sc Ge", "tags": "10101110010010010110101010010010010000111011101000000100111001110110001011212111111121122221121212111121122121122222111111212111111121111221111111111111111111111111111", "positions_angstrom": [[3.528, 1.244, 9.802], [4.858, 1.587, 7.478], [4.747, 6.555, 9.305], [4.294, 5.002, 6.556], [0.456, 4.669, 11.832], [4.184, 0.25, 10.856], [0.169, 8.623, 14.349], [9.667, 4.363, 5.961], [8.791, 8.791, 8.104], [4.775, 1.048, 12.145], [9.619, 6.216, 7.624], [8.195, 3.984, 6.581], [3.81, 5.452, 9.944], [8.882, 0.385, 5.009], [7.023, 5.058, 6.225], [10.252, 4.345, 10.372], [2.601, 3.229, 5.745], [7.784, 0.723, 12.026], [8.336, 2.729, 10.567], [2.325, 1.642, 5.846], [2.579, 6.592, 17.502], [7.65, 1.052, 5.855], [9.955, 5.542, 12.78], [9.894, 7.629, 8.36], [3.135, 9.671, 11.455], [5.708, 5.776, 6.813], [1.197, 8.036, 6.085], [7.79, 6.653, 12.156], [0.794, 8.129, 7.682], [0.125, 5.529, 6.53], [5.266, 7.362, 10.582], [8.999, 10.402, 8.11], [2.305, 1.253, 7.449], [4.266, 5.788, 12.583], [0.942, 1.291, 5.103], [7.701, 0.554, 7.407], [5.988, 5.991, 8.401], [3.509, 1.893, 8.355], [10.304, 1.213, 11.838], [7.531, 8.331, 10.347], [3.339, 5.12, 11.453], [0.524, 9.231, 5.232], [6.082, 8.699, 10.934], [2.551, 10.025, 12.946], [7.95, 6.221, 14.618], [8.339, 3.732, 8.178], [8.899, 6.581, 13.377], [3.242, 3.494, 8.365], [4.696, 9.592, 6.921], [5.389, 7.23, 6.152], [7.774, 2.646, 5.802], [4.857, 0.524, 6.22], [4.173, 8.086, 6.829], [7.929, 5.435, 10.042], [3.883, 7.493, 8.323], [3.593, 0.827, 5.236], [8.748, 4.055, 9.743], [1.298, 9.107, 13.318], [8.295, 6.916, 10.579], [1.544, 5.079, 7.19], [6.196, 0.616, 5.322], [5.937, 8.696, 12.556], [1.784, 5.543, 11.547], [9.775, 7.281, 9.971], [0.556, 6.672, 5.464], [9.151, 0.412, 9.628], [0.94, 3.464, 12.764], [10.387, 0.167, 5.589], [2.803, 8.039, 5.968], [2.924, 4.26, 6.96], [8.922, 1.246, 11.005], [10.269, 0.291, 7.2], [2.817, 3.004, 21.062], [8.621, 1.281, 20.898], [6.308, 4.778, 21.984], [3.455, 8.309, 19.23], [2.034, 6.524, 22.96], [5.287, 6.569, 20.345], [1.744, 10.583, 17.14], [1.623, 6.497, 19.306], [4.464, 6.665, 18.34], [7.318, 1.771, 13.645], [2.745, 5.087, 15.271], [8.721, 8.38, 21.006], [9.719, 1.275, 22.738], [5.225, 3.004, 20.538], [4.617, 3.275, 16.716], [6.307, 1.277, 21.991], [8.505, 3.025, 23.085], [3.363, 8.276, 22.922], [7.196, 6.53, 21.365], [3.437, 5.097, 19.291], [2.046, 2.877, 17.603], [2.034, 10.021, 22.964], [4.285, 8.31, 21.162], [7.197, 3.026, 21.366], [1.433, 2.946, 19.412], [8.503, 6.52, 23.081], [8.376, 4.384, 17.139], [9.406, 1.767, 16.739], [9.949, 2.859, 19.004], [10.537, 6.079, 17.948], [9.72, 4.776, 22.726], [9.281, 2.329, 14.067], [6.527, 3.415, 17.384], [3.359, 1.273, 22.912], [0.282, 3.018, 22.022], [7.65, 9.881, 19.298], [7.197, 10.027, 21.369], [8.675, 4.682, 21.043], [0.666, 8.333, 19.38], [8.502, 10.021, 23.091], [0.281, 6.523, 22.025], [0.281, 10.021, 22.034], [6.306, 8.277, 21.992], [0.994, 4.771, 23.798], [4.284, 4.724, 21.088], [4.296, 1.26, 21.066], [5.392, 10.264, 18.114], [9.232, 4.787, 19.016], [1.139, 5.774, 16.17], [5.581, 5.315, 14.978], [9.719, 8.276, 22.734], [9.085, 8.397, 18.86], [3.361, 4.777, 22.91], [10.043, 9.808, 15.246], [6.716, 1.349, 17.908], [2.874, 9.958, 21.139], [5.668, 8.196, 17.607], [5.965, 5.521, 17.578], [6.912, 6.902, 16.343], [5.338, 10.001, 20.446], [0.993, 1.276, 23.807], [8.638, 1.27, 18.754], [10.419, 4.363, 15.524], [3.71, 9.68, 14.053], [6.436, 0.264, 14.537], [2.033, 3.022, 22.958], [0.992, 8.27, 23.806], [8.101, 6.543, 19.476], [1.954, 10.017, 19.115], [2.788, 6.637, 21.142], [0.715, 4.827, 19.948], [3.76, 0.755, 19.054], [4.466, 2.671, 12.705], [3.854, 2.769, 14.359], [5.811, 7.931, 14.913], [4.452, 0.252, 16.559], [9.11, 3.26, 15.735], [0.696, 7.39, 15.225], [7.318, 2.911, 15.521], [3.52, 3.502, 11.547], [9.454, 8.081, 13.43], [0.155, 0.48, 16.394], [9.84, 10.253, 18.021], [6.13, 3.185, 12.914], [0.55, 1.867, 13.346], [1.11, 1.041, 19.893], [7.477, 3.313, 19.278], [3.001, 1.649, 16.338], [5.424, 9.455, 14.12], [1.066, 1.529, 15.142], [2.147, 1.079, 12.929], [5.455, 9.983, 10.207], [8.398, 7.852, 17.092], [5.897, 6.452, 13.345], [4.235, 4.27, 15.289]]}, "run_times": ["melt and quench of 2 cells with the learned potential PET-MAD, 64 runs (167 atoms): 2,068 to 11,118 s each on 4 vCPUs (AMD EPYC, Intel Xeon).", "r²SCAN relaxation, 128 runs (167 atoms): 99 to 1,210 s each on 16 vCPUs (AMD EPYC, Intel Xeon).", "HSE06 single point, 4 runs (167 atoms): 429 to 736 s each on 16 vCPUs (AMD EPYC)."]}